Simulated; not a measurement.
{"material": "amorphous Si₁₆Se₇₃Te₁₁", "nominal_atomic_percent": {"Se": 73.0, "Si": 16.0, "Te": 11.0}, "how_its_cells_were_made": "A learned potential (a NEP) cooled 6 melts of about 100 atoms (starting temperature 1200 K) at 0.7 K/ps, under 0.3 GPa, and another, PET-MAD, annealed them. VASP, in r²SCAN+rVV10 without spin, then relaxed each glass's atoms and volume at 0 K. The melts were cooled under a load, which was chosen to bring six trial glasses near their measured densities. So fast a quench leaves more disorder than a real glass has, and the composition may really crystallise or unmix.", "cell": "Number 4 of 6. One cell's values scatter about the glass's.", "atoms_in_the_cell": {"Se": 73, "Si": 16, "Te": 11}, "structure": {"method": "A learned potential's quench, last relaxed in r²SCAN+rVV10 by our DFT code.", "cubic_cell_side_angstrom": 14.597, "positions_angstrom": {"Se": [[11.31, 4.7, 5.23], [0.02, 12.86, 3.5], [9.65, 1.24, 2.83], [3.58, 13.5, 9.1], [4.62, 12.95, 5.89], [8.15, 12.47, 12.76], [10.7, 12.27, 4.44], [1.45, 11.65, 0.24], [5.18, 5.29, 7.84], [2.63, 0.65, 14.38], [14.17, 8.34, 8.73], [0.37, 6.52, 0.52], [12.54, 1.22, 5.52], [11.02, 13.0, 8.13], [10.65, 6.35, 6.86], [14.27, 4.2, 10.51], [12.72, 8.92, 11.61], [1.86, 10.75, 10.37], [8.85, 10.94, 4.03], [2.39, 4.24, 13.22], [2.63, 6.73, 5.5], [8.82, 10.3, 1.71], [2.01, 3.53, 2.61], [13.7, 0.86, 8.65], [6.84, 3.25, 4.85], [8.77, 4.43, 2.29], [7.39, 7.86, 9.78], [5.47, 3.04, 0.4], [13.76, 7.98, 6.42], [3.3, 8.79, 1.1], [14.5, 4.1, 6.93], [2.4, 2.59, 9.37], [11.95, 1.94, 12.04], [8.06, 14.29, 6.0], [1.94, 0.88, 6.33], [10.64, 4.68, 0.92], [10.56, 8.54, 10.56], [14.49, 10.72, 13.26], [6.57, 10.5, 1.09], [11.62, 6.74, 1.87], [5.59, 1.49, 3.9], [8.24, 3.48, 12.83], [5.13, 5.42, 11.72], [13.25, 5.86, 13.63], [9.38, 11.32, 8.22], [12.67, 10.6, 1.62], [4.72, 1.63, 11.66], [10.97, 13.94, 10.27], [11.85, 12.06, 11.48], [8.46, 5.39, 7.03], [9.67, 1.15, 0.38], [5.88, 10.92, 9.35], [7.59, 7.26, 13.4], [4.99, 7.89, 2.32], [5.91, 8.45, 6.49], [5.1, 5.4, 1.13], [12.19, 10.62, 5.39], [2.05, 10.33, 6.66], [3.21, 7.74, 9.21], [11.13, 3.2, 8.6], [13.27, 13.99, 14.59], [4.57, 11.94, 13.0], [8.82, 4.67, 10.86], [0.61, 9.03, 3.42], [11.95, 7.95, 13.61], [5.34, 12.02, 3.82], [5.49, 1.68, 7.63], [0.71, 14.01, 11.59], [10.05, 7.27, 3.49], [8.08, 6.71, 2.32], [6.24, 14.29, 0.85], [10.63, 9.33, 8.38], [3.77, 8.11, 13.47]], "Si": [[14.16, 12.3, 1.33], [5.86, 0.27, 5.85], [1.65, 9.32, 8.67], [13.72, 12.78, 12.63], [7.26, 6.21, 11.38], [4.1, 7.21, 7.19], [3.78, 2.51, 13.59], [5.44, 6.49, 13.72], [1.19, 8.53, 5.55], [0.79, 2.18, 7.82], [12.39, 3.24, 6.68], [12.77, 2.55, 10.08], [6.46, 12.35, 14.27], [6.87, 6.83, 7.79], [13.66, 10.75, 3.66], [3.39, 0.96, 8.11]], "Te": [[5.73, 10.03, 11.79], [0.81, 1.65, 1.3], [4.14, 13.46, 2.07], [6.19, 13.38, 9.42], [14.59, 3.08, 12.87], [8.98, 2.05, 5.68], [0.05, 5.14, 2.65], [0.49, 12.78, 9.39], [12.01, 2.26, 3.2], [10.19, 13.45, 14.09], [7.22, 1.31, 12.1]]}}, "density": {"method": "The volume that VASP's r²SCAN+rVV10 gave after the learned potential's quench.", "known_error": "It was about 4% under the measured density in 32 chalcogenide glasses and films.", "g_per_cm3": 4.07}, "thermal_conductivity": {"method": "Calculated by the harmonic theory of Allen and Feldman, in r²SCAN+rVV10 without spin, by our plane-wave PAW DFT code. That relaxed the cell's atoms again at its volume, to 0.003 eV/Å, and found its force constants by perturbation theory, at 300 eV and Γ. They were interpolated to 4×4×4 wavevectors. The long-ranged forces of the Born charges are left out in this cell, where the filled and empty levels at that k-point, which may be a defect's, lie within 0.5 eV, and the levels there are smeared by 0.05 eV. A mode's diffusivity sums its couplings to the others by the heat flux, and we gave that sum's delta function a Gaussian's standard deviation of 0.39 meV, which is four spacings of the lower half of the modes. The modes have Bose–Einstein statistics, and the structure is frozen at every temperature. Anharmonicity, the long free paths of sound waves, any electrons' heat and a film's interfaces are left out.", "known_error": "It usually reads low, and it failed its check on changes. For about 35 chalcogenide glasses and films at room temperature, it gave a median of about 0.75 of the measured value, and 0.6 to 1.15 for eight in ten. Most bulk selenides read about 0.7, as did Ge₂Sb₂Te₅, the best-measured film, while one laboratory's films and two Te-rich glasses mostly read high. It followed the changes among bulk Ge–Ga–Se glasses, but among like tellurides it did worse than assuming none. Other temperatures are unchecked, and many such glasses soften or crystallise below 600 K.", "at_300_k_w_per_m_k": 0.12, "along_x_y_and_z_at_300_k_w_per_m_k": [0.129, 0.107, 0.123], "by_temperature_w_per_m_k": {"100 K": 0.111, "150 K": 0.116, "200 K": 0.118, "250 K": 0.119, "300 K": 0.12, "400 K": 0.12, "500 K": 0.121, "600 K": 0.121}}, "run_times": ["r²SCAN+rVV10 relaxation, perturbation theory and Allen–Feldman sums in our DFT code (100 atoms): 1,058 s on 16 vCPUs (AMD EPYC)."]}